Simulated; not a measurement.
{"formula": "LaPt2Ge", "space_group": "Pnma", "property": "electric field gradients and quadrupole couplings", "method": {"name": "r²SCAN", "program": "dft", "known_error": "These runs use's own PAW data, which differ from the ground state's."}, "notes": ["The gradients are for atoms at rest. Vzz is the tensor's principal value of largest size. A coupling is the size of eQVzz/h, for the isotope's tabulated quadrupole moment Q (Stone, IAEA, INDC(NDS)-0833, 2021).", "Spin–orbit coupling is left out, which can move the gradients at and beside Pt. In our tests it moved some heavy elements' by next to nothing, and Bi's in Bi₂Se₃ by over half.", "We haven't compared a gradient at Pt with measurement, so the known error doesn't cover it."], "caution": "Some of these results are doubtful; see the notes after them.", "structure": {"cell": {"a": 7.679, "b": 6.952, "c": 5.987}, "sites": [["La", "4c", 0.0259, 0.25, 0.1531], ["Pt", "8d", 0.1795, 0.0514, 0.5806], ["Ge", "4c", 0.3719, 0.25, 0.85]], "relaxed_in": "r²SCAN", "starting_structure": "a calculated one from the Alexandria database"}, "values": {"sites": {"La": {"Vzz_1e21_V_per_m2": -7.15, "asymmetry": 0.69, "isotope": "139La", "quadrupole_coupling_size_MHz": 35.6, "highest_NQR_line_MHz": 7.24}, "Pt": {"Vzz_1e21_V_per_m2": -21.9, "asymmetry": 0.68, "Vzz_axis": "at 14° to its shortest bond (to Ge)"}, "Ge": {"Vzz_1e21_V_per_m2": 6.23, "asymmetry": 0.42, "isotope": "73Ge", "quadrupole_coupling_size_MHz": 29.5, "highest_NQR_line_MHz": 4.85}}}, "ground_state": {"method": "r²SCAN", "program": "dft", "energy_above_hull_meV_per_atom": 37, "magnetic_order": "none"}, "notes_on_the_results": {"notes": ["By Löwdin's projections in the DFT code, Pt's d orbitals hold 9.01 electrons, and dxy + dx²−y² − (dxz + dyz)/2 − dz² is +0.11, with z along the axis of Vzz. These counts move charge from anions to cations, so they compare only between sites with like neighbours, and to about 0.03 electron. A positive imbalance makes Vzz more positive, but uneven p orbitals, which aren't counted, often outweigh it.", "The gradient at Pt is what is left of large parts that cancel.", "At La and Ge, a coarser mesh of k-points may change the gradient by up to a quarter, or by 0.04 × 10²¹ V/m² where it is small.", "The remaining notes are on the crystal's structure and ground state.", "Another structure of this formula, one built by analogy with a form of LaRh₂Ge, in space group Cmcm, lies 25 meV per atom below the crystal."]}, "run_times": {"this_property": ["r²SCAN single point with electric field gradients (16 atoms, 588 k-points): 2.6 min on 4 vCPUs (Intel Xeon).", "r²SCAN single point with electric field gradients on a coarser k-mesh as a check (16 atoms, 300 k-points): 2.5 min on 4 vCPUs (Intel Xeon).", "r²SCAN single point (16 atoms, 300 k-points): 37 s on 16 vCPUs (Intel Xeon).", "Together these used 30 vCPU-minutes."]}}